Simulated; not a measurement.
{"material": "GaSb/CdS₀.₆₂₅Te₀.₃₇₅ on InAs(110)", "family": "junctions between semiconductors of different families", "design": {"substrate": "InAs", "face": "110", "first": "GaSb", "second": "CdS0.625Te0.375"}, "junction": "GaSb/CdS₀.₆₂₅Te₀.₃₇₅ on InAs(110)", "substrate": "InAs", "face": "110", "method": "VASP. Each layer is strained to the substrate's lattice and relaxed in r²SCAN+rVV10. Its band edges are HSE06's, plus the shift that spin–orbit coupling gives the valence edge in r²SCAN. A superlattice of the two, relaxed in r²SCAN, lines them up. An alloy's conduction edge is the centre of its lowest unfolded valley. Its valence edge comes from the centre of its cell's three top levels, split again by the standard three-band formula, with its parents' calculated splitting under this strain and the cell's own strength of spin–orbit coupling.", "check_against_measurements": {"summary": "Against 14 measured junctions between families, the barrier for holes missed by 0.38 eV on average and by up to 0.75. Ten have germanium or its tin alloy as one side, six of them from one laboratory, and all ten steps came out too large in size. Only two join a III–V to a II–VI, and both came out about 0.2 eV too small. The other two, with silicon and copper chloride, came out 0.6 eV too small, and silicon-rich layers were left out of these rules after that was seen. Ten were measured on (001), where the offset depends on the interface's make-up, and all were calculated on (110). Barriers for electrons missed by 0.34 on average, their changes were no better than predicting none, and the gaps weren't scored.", "properties": {"barrier for holes": {"bar": "missed, with values 0.38 eV off on average against a bar of 0.34, though its error in a change is 0.17 where predicting no change has 0.49", "least_change_taken_as_resolved": "0.65 eV"}}, "failed": {"barrier for electrons": "an error in a change of 0.34 eV, against a bar of 0.17 and 0.33 for predicting no change"}}, "limits": "The atoms are at rest and the interfaces abrupt. Each layer is taken as coherent and uniform, whether or not it could be grown so. This method's gaps are mostly too small, by up to about 0.3 eV in cubic III–V compounds, 0.5 in cubic II–VI ones and 0.9 in ZnO, so it can close a narrow gap that is really open. Real interfaces between families mix and dope each other, which is left out. Against the centre of the top levels in cells of 256 atoms, in r²SCAN without spin–orbit coupling, an alloy's valence edge was mostly within 0.04 eV, but up to 0.12 too low in alloys of very unlike anions, whose highest, partly localised level lay up to 0.18 above it. The small cell also mixes the valleys, so the conduction edge can lie 0.3 eV above the cell's lowest level, and is then uncertain by about 0.1.", "definition": "A barrier is the step in energy that a carrier meets in passing from the first layer into the second, as the mean of the superlattice's two interfaces. For electrons it is the second layer's conduction edge less the first's, and for holes the first layer's valence edge less the second's.", "barriers_eV": {"HSE06": {"electrons": -0.552, "holes": 1.162}, "HSE06 with spin–orbit coupling": {"electrons": -0.552, "holes": 1.22}}, "alignment_as_calculated": "of type II, with electrons in the second layer and holes in the first, whose edges lie 0.07 eV apart (within the method's error of touching), though its smaller barrier is near enough to zero for the method's error to change the type", "first_layer": {"material": "GaSb", "cell": "four atoms", "unstrained_a_by_Vegards_law_A": 6.109, "mean_strain_in_plane_percent": -0.38, "strain_along_growth_axis_percent": 0.23, "mean_tensile_stress_in_plane_GPa": -0.5, "mean_bond_lengths_A": {"Ga–Sb": 2.641}, "band_gap_eV": {"HSE06": 0.837, "HSE06 with spin–orbit coupling": 0.619}, "HSE06_valleys_above_conduction_edge_eV": {"Γ": [-0.0], "L": [0.19, 0.19, 0.13, 0.13], "Δ": [0.51, 0.51, 0.48], "X": [0.56, 0.56, 0.53]}, "r2SCAN_splitting_of_top_two_valence_bands_eV": 0.033, "structure_before_relaxing": {"cell_A": [[4.303, 0.0, 0.0], [0.0, 6.086, 0.0], [0.0, 0.0, 4.33]], "symbols": ["Ga", "Sb", "Ga", "Sb"], "positions_A": [[0.0, 0.0, 1.082], [0.0, 1.522, 3.247], [2.152, 3.043, 3.247], [2.152, 4.564, 1.082]]}, "structure_after_relaxing": {"cell_A": [[4.303, 0.0, 0.0], [0.0, 6.086, 0.0], [0.0, 0.0, 4.33]], "symbols": ["Ga", "Sb", "Ga", "Sb"], "positions_A": [[-0.0, 0.003, 1.082], [0.0, 1.519, 3.247], [2.152, 3.046, 3.247], [2.152, 4.562, 1.082]]}}, "second_layer": {"material": "CdS0.625Te0.375", "cell": "one special quasirandom structure of 32 atoms", "unstrained_a_by_Vegards_law_A": 6.112, "mean_strain_in_plane_percent": -0.43, "strain_along_growth_axis_percent": 0.3, "mean_tensile_stress_in_plane_GPa": -0.2, "mean_bond_lengths_A": {"Cd–S": 2.561, "Cd–Te": 2.792}, "band_gap_eV": {"HSE06": 1.447, "HSE06 with spin–orbit coupling": 1.286}, "HSE06_valleys_above_conduction_edge_eV": {"Γ": [0.0], "L": [1.64, 1.64, 1.61, 1.61], "X": [2.14, 2.14, 2.06], "Δ": [2.25, 2.25, 2.18]}, "splitting_of_top_two_valence_bands_from_its_parents_under_this_strain_eV": 0.024, "small_cells_own_highest_level_above_the_valence_edge_eV": 0.119, "structure_before_relaxing": {"cell_A": [[8.607, 0.0, 0.0], [0.0, 12.172, 0.0], [0.0, 0.0, 8.666]], "symbols": ["Cd", "S", "Cd", "S", "Cd", "S", "Cd", "S", "Cd", "S", "Cd", "S", "Cd", "S", "Cd", "Te", "Cd", "S", "Cd", "S", "Cd", "S", "Cd", "Te", "Cd", "Te", "Cd", "Te", "Cd", "Te", "Cd", "Te"], "positions_A": [[0.0, 0.0, 1.083], [0.0, 1.522, 3.25], [2.152, 3.043, 3.25], [2.152, 4.564, 1.083], [0.0, 0.0, 5.416], [0.0, 1.522, 7.583], [2.152, 3.043, 7.583], [2.152, 4.564, 5.416], [0.0, 6.086, 1.083], [0.0, 7.608, 3.25], [2.152, 9.129, 3.25], [2.152, 10.65, 1.083], [0.0, 6.086, 5.416], [0.0, 7.608, 7.583], [2.152, 9.129, 7.583], [2.152, 10.65, 5.416], [4.303, 0.0, 1.083], [4.303, 1.522, 3.25], [6.455, 3.043, 3.25], [6.455, 4.564, 1.083], [4.303, 0.0, 5.416], [4.303, 1.522, 7.583], [6.455, 3.043, 7.583], [6.455, 4.564, 5.416], [4.303, 6.086, 1.083], [4.303, 7.608, 3.25], [6.455, 9.129, 3.25], [6.455, 10.65, 1.083], [4.303, 6.086, 5.416], [4.303, 7.608, 7.583], [6.455, 9.129, 7.583], [6.455, 10.65, 5.416]]}, "structure_after_relaxing": {"cell_A": [[8.607, 0.0, 0.0], [0.0, 12.172, 0.0], [0.0, 0.0, 8.67]], "symbols": ["Cd", "S", "Cd", "S", "Cd", "S", "Cd", "S", "Cd", "S", "Cd", "S", "Cd", "S", "Cd", "Te", "Cd", "S", "Cd", "S", "Cd", "S", "Cd", "Te", "Cd", "Te", "Cd", "Te", "Cd", "Te", "Cd", "Te"], "positions_A": [[0.147, 0.186, 1.084], [0.052, 1.62, 3.192], [2.136, 3.089, 3.24], [2.091, 4.466, 1.084], [0.005, 0.378, 5.419], [0.052, 1.62, 7.646], [2.136, 3.089, 7.597], [2.058, 4.441, 5.419], [0.02, 5.997, 1.084], [0.075, 7.489, 3.198], [2.0, 9.182, 3.086], [2.105, 10.749, 1.084], [0.155, 6.169, 5.419], [0.075, 7.489, 7.639], [2.0, 9.182, 7.751], [2.11, 10.733, 5.419], [4.141, 0.119, 1.084], [4.245, 1.616, 3.191], [6.46, 2.913, 3.092], [6.535, 4.47, 1.084], [4.29, 0.308, 5.419], [4.245, 1.616, 7.647], [6.46, 2.913, 7.745], [6.517, 4.465, 5.419], [4.315, 5.707, 1.084], [4.253, 7.524, 3.192], [6.628, 8.988, 3.252], [6.485, 10.742, 1.084], [4.122, 5.885, 5.419], [4.253, 7.524, 7.645], [6.628, 8.988, 7.585], [6.49, 10.749, 5.419]]}}, "superlattice_before_relaxing": {"cell_A": [[8.607, 0.0, 0.0], [0.0, 12.172, 0.0], [0.0, 0.0, 34.658]], "symbols": ["Ga", "Sb", "Ga", "Sb", "Ga", "Sb", "Ga", "Sb", "Ga", "Sb", "Ga", "Sb", "Ga", "Sb", "Ga", "Sb", "Ga", "Sb", "Ga", "Sb", "Ga", "Sb", "Ga", "Sb", "Ga", "Sb", "Ga", "Sb", "Ga", "Sb", "Ga", "Sb", "Ga", "Sb", "Ga", "Sb", "Ga", "Sb", "Ga", "Sb", "Ga", "Sb", "Ga", "Sb", "Ga", "Sb", "Ga", "Sb", "Ga", "Sb", "Ga", "Sb", "Ga", "Sb", "Ga", "Sb", "Ga", "Sb", "Ga", "Sb", "Ga", "Sb", "Ga", "Sb", "Cd", "S", "Cd", "S", "Cd", "S", "Cd", "S", "Cd", "S", "Cd", "S", "Cd", "S", "Cd", "Te", "Cd", "S", "Cd", "S", "Cd", "S", "Cd", "Te", "Cd", "Te", "Cd", "Te", "Cd", "Te", "Cd", "Te", "Cd", "S", "Cd", "S", "Cd", "S", "Cd", "S", "Cd", "S", "Cd", "S", "Cd", "S", "Cd", "Te", "Cd", "S", "Cd", "S", "Cd", "S", "Cd", "Te", "Cd", "Te", "Cd", "Te", "Cd", "Te", "Cd", "Te"], "positions_A": [[-0.0, 0.003, 1.082], [-0.0, 1.519, 3.247], [2.152, 3.046, 3.247], [2.152, 4.562, 1.082], [-0.0, 0.003, 5.412], [-0.0, 1.519, 7.577], [2.152, 3.046, 7.577], [2.152, 4.562, 5.412], [-0.0, 0.003, 9.742], [-0.0, 1.519, 11.907], [2.152, 3.046, 11.907], [2.152, 4.562, 9.742], [-0.0, 0.003, 14.071], [-0.0, 1.519, 16.236], [2.152, 3.046, 16.236], [2.152, 4.562, 14.071], [-0.0, 6.089, 1.082], [-0.0, 7.605, 3.247], [2.152, 9.132, 3.247], [2.152, 10.648, 1.082], [-0.0, 6.089, 5.412], [-0.0, 7.605, 7.577], [2.152, 9.132, 7.577], [2.152, 10.648, 5.412], [-0.0, 6.089, 9.742], [-0.0, 7.605, 11.907], [2.152, 9.132, 11.907], [2.152, 10.648, 9.742], [-0.0, 6.089, 14.071], [-0.0, 7.605, 16.236], [2.152, 9.132, 16.236], [2.152, 10.648, 14.071], [4.303, 0.003, 1.082], [4.303, 1.519, 3.247], [6.455, 3.046, 3.247], [6.455, 4.562, 1.082], [4.303, 0.003, 5.412], [4.303, 1.519, 7.577], [6.455, 3.046, 7.577], [6.455, 4.562, 5.412], [4.303, 0.003, 9.742], [4.303, 1.519, 11.907], [6.455, 3.046, 11.907], [6.455, 4.562, 9.742], [4.303, 0.003, 14.071], [4.303, 1.519, 16.236], [6.455, 3.046, 16.236], [6.455, 4.562, 14.071], [4.303, 6.089, 1.082], [4.303, 7.605, 3.247], [6.455, 9.132, 3.247], [6.455, 10.648, 1.082], [4.303, 6.089, 5.412], [4.303, 7.605, 7.577], [6.455, 9.132, 7.577], [6.455, 10.648, 5.412], [4.303, 6.089, 9.742], [4.303, 7.605, 11.907], [6.455, 9.132, 11.907], [6.455, 10.648, 9.742], [4.303, 6.089, 14.071], [4.303, 7.605, 16.236], [6.455, 9.132, 16.236], [6.455, 10.648, 14.071], [0.147, 0.186, 18.402], [0.052, 1.62, 20.51], [2.136, 3.089, 20.559], [2.091, 4.466, 18.402], [0.005, 0.378, 22.737], [0.052, 1.62, 24.964], [2.136, 3.089, 24.916], [2.058, 4.441, 22.737], [0.02, 5.997, 18.402], [0.075, 7.489, 20.517], [2.0, 9.182, 20.405], [2.105, 10.749, 18.402], [0.155, 6.169, 22.737], [0.075, 7.489, 24.958], [2.0, 9.182, 25.07], [2.11, 10.733, 22.737], [4.141, 0.119, 18.402], [4.245, 1.616, 20.509], [6.46, 2.913, 20.41], [6.535, 4.47, 18.402], [4.29, 0.308, 22.737], [4.245, 1.616, 24.965], [6.46, 2.913, 25.064], [6.517, 4.465, 22.737], [4.315, 5.707, 18.402], [4.253, 7.524, 20.511], [6.628, 8.988, 20.571], [6.485, 10.742, 18.402], [4.122, 5.885, 22.737], [4.253, 7.524, 24.964], [6.628, 8.988, 24.904], [6.49, 10.749, 22.737], [0.147, 0.186, 27.072], [0.052, 1.62, 29.18], [2.136, 3.089, 29.228], [2.091, 4.466, 27.072], [0.005, 0.378, 31.407], [0.052, 1.62, 33.634], [2.136, 3.089, 33.585], [2.058, 4.441, 31.407], [0.02, 5.997, 27.072], [0.075, 7.489, 29.186], [2.0, 9.182, 29.074], [2.105, 10.749, 27.072], [0.155, 6.169, 31.407], [0.075, 7.489, 33.627], [2.0, 9.182, 33.739], [2.11, 10.733, 31.407], [4.141, 0.119, 27.072], [4.245, 1.616, 29.179], [6.46, 2.913, 29.08], [6.535, 4.47, 27.072], [4.29, 0.308, 31.407], [4.245, 1.616, 33.635], [6.46, 2.913, 33.734], [6.517, 4.465, 31.407], [4.315, 5.707, 27.072], [4.253, 7.524, 29.18], [6.628, 8.988, 29.24], [6.485, 10.742, 27.072], [4.122, 5.885, 31.407], [4.253, 7.524, 33.633], [6.628, 8.988, 33.573], [6.49, 10.749, 31.407]]}, "superlattice_after_relaxing": {"cell_A": [[8.607, 0.0, 0.0], [0.0, 12.172, 0.0], [0.0, 0.0, 34.658]], "symbols": ["Ga", "Sb", "Ga", "Sb", "Ga", "Sb", "Ga", "Sb", "Ga", "Sb", "Ga", "Sb", "Ga", "Sb", "Ga", "Sb", "Ga", "Sb", "Ga", "Sb", "Ga", "Sb", "Ga", "Sb", "Ga", "Sb", "Ga", "Sb", "Ga", "Sb", "Ga", "Sb", "Ga", "Sb", "Ga", "Sb", "Ga", "Sb", "Ga", "Sb", "Ga", "Sb", "Ga", "Sb", "Ga", "Sb", "Ga", "Sb", "Ga", "Sb", "Ga", "Sb", "Ga", "Sb", "Ga", "Sb", "Ga", "Sb", "Ga", "Sb", "Ga", "Sb", "Ga", "Sb", "Cd", "S", "Cd", "S", "Cd", "S", "Cd", "S", "Cd", "S", "Cd", "S", "Cd", "S", "Cd", "Te", "Cd", "S", "Cd", "S", "Cd", "S", "Cd", "Te", "Cd", "Te", "Cd", "Te", "Cd", "Te", "Cd", "Te", "Cd", "S", "Cd", "S", "Cd", "S", "Cd", "S", "Cd", "S", "Cd", "S", "Cd", "S", "Cd", "Te", "Cd", "S", "Cd", "S", "Cd", "S", "Cd", "Te", "Cd", "Te", "Cd", "Te", "Cd", "Te", "Cd", "Te"], "positions_A": [[0.006, 0.184, 1.08], [-0.003, 1.711, 3.251], [2.142, 3.229, 3.3], [2.14, 4.678, 1.116], [0.002, 0.181, 5.41], [0.004, 1.72, 7.567], [2.153, 3.25, 7.606], [2.157, 4.768, 5.441], [0.001, 0.207, 9.732], [-0.003, 1.705, 11.907], [2.151, 3.223, 11.954], [2.151, 4.746, 9.784], [0.004, 0.194, 14.069], [0.018, 1.683, 16.232], [2.143, 3.204, 16.249], [2.159, 4.768, 14.105], [0.006, 6.212, 1.035], [-0.005, 7.816, 3.174], [2.145, 9.351, 3.286], [2.13, 10.83, 1.11], [0.001, 6.293, 5.365], [0.004, 7.793, 7.559], [2.151, 9.326, 7.627], [2.155, 10.837, 5.461], [0.003, 6.28, 9.736], [-0.001, 7.804, 11.9], [2.152, 9.33, 11.956], [2.149, 10.85, 9.786], [0.01, 6.289, 14.064], [0.014, 7.716, 16.274], [2.146, 9.272, 16.283], [2.156, 10.842, 14.139], [4.292, 0.149, 1.0], [4.309, 1.714, 3.182], [6.468, 3.244, 3.337], [6.471, 4.683, 1.154], [4.304, 0.198, 5.37], [4.303, 1.718, 7.553], [6.458, 3.243, 7.626], [6.452, 4.771, 5.474], [4.304, 0.202, 9.728], [4.308, 1.706, 11.909], [6.458, 3.24, 11.971], [6.458, 4.75, 9.795], [4.3, 0.217, 14.095], [4.286, 1.686, 16.286], [6.465, 3.17, 16.258], [6.449, 4.773, 14.134], [4.301, 6.14, 1.247], [4.308, 7.829, 3.267], [6.461, 9.37, 3.276], [6.472, 10.836, 1.092], [4.303, 6.304, 5.424], [4.301, 7.799, 7.593], [6.457, 9.317, 7.61], [6.453, 10.84, 5.456], [4.303, 6.269, 9.737], [4.307, 7.812, 11.869], [6.457, 9.338, 11.915], [6.46, 10.852, 9.754], [4.295, 6.308, 14.016], [4.283, 7.721, 16.212], [6.455, 9.188, 16.144], [6.451, 10.845, 14.089], [0.155, -0.003, 18.409], [0.053, 1.448, 20.516], [2.141, 2.925, 20.492], [2.124, 4.363, 18.321], [0.004, 0.198, 22.742], [0.051, 1.422, 24.973], [2.137, 2.893, 24.901], [2.057, 4.229, 22.714], [0.006, 5.902, 18.389], [0.086, 7.269, 20.59], [2.006, 8.943, 20.347], [2.13, 10.505, 18.315], [0.157, 5.954, 22.794], [0.07, 7.31, 24.971], [2.006, 8.996, 24.992], [2.106, 10.544, 22.658], [4.135, -0.027, 18.471], [4.242, 1.45, 20.576], [6.452, 2.732, 20.305], [6.49, 4.353, 18.294], [4.285, 0.118, 22.777], [4.248, 1.424, 24.984], [6.463, 2.729, 25.012], [6.521, 4.255, 22.67], [4.311, 5.755, 18.167], [4.247, 7.285, 20.499], [6.625, 8.727, 20.559], [6.465, 10.537, 18.419], [4.124, 5.666, 22.742], [4.257, 7.33, 24.95], [6.624, 8.813, 24.856], [6.489, 10.561, 22.68], [0.137, -0.024, 27.079], [0.056, 1.429, 29.178], [2.139, 2.906, 29.189], [2.099, 4.289, 27.045], [-0.002, 0.194, 31.421], [0.025, 1.418, 33.711], [2.149, 2.931, 33.632], [2.058, 4.218, 31.391], [0.015, 5.803, 27.074], [0.077, 7.28, 29.196], [2.004, 8.968, 29.002], [2.105, 10.544, 27.012], [0.142, 5.938, 31.41], [0.032, 7.365, 33.606], [1.981, 9.053, 33.682], [2.097, 10.549, 31.308], [4.144, -0.089, 27.075], [4.246, 1.424, 29.164], [6.462, 2.714, 29.021], [6.531, 4.283, 27.027], [4.293, 0.086, 31.373], [4.27, 1.395, 33.633], [6.445, 2.805, 33.794], [6.522, 4.224, 31.37], [4.321, 5.547, 27.09], [4.248, 7.303, 29.25], [6.624, 8.773, 29.233], [6.481, 10.524, 27.061], [4.135, 5.643, 31.491], [4.292, 7.446, 33.625], [6.647, 8.999, 33.705], [6.5, 10.558, 31.383]]}, "run_times": ["r²SCAN+rVV10 relaxation of a strained layer in VASP, 2 runs (4 to 32 atoms): 219 to 1,672 s each on 16 vCPUs (AMD EPYC).", "r²SCAN and HSE06 levels of a strained layer in VASP, 2 runs (4 to 32 atoms): 164 to 1,708 s each on 16 vCPUs (AMD EPYC, Intel Xeon).", "r²SCAN levels of a strained layer, without and with spin–orbit coupling, in VASP, 2 runs (4 to 32 atoms): 67 to 787 s each on 16 vCPUs (AMD EPYC).", "r²SCAN relaxation of the superlattice in VASP, 2 runs (128 atoms): 4,428 to 4,789 s each on 60 vCPUs (AMD EPYC)."]}